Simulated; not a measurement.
{"formula": "Y5Ag4Ga", "space_group": "P4/mmm", "property": "plasma frequency and Fermi velocity", "method": {"name": "r²SCAN", "program": "The DFT code and BoltzTraP2 26.3.1", "known_error": "In our tests on 28 metals, its plasma frequencies missed the measured ones by 13% in the median and were mostly too high, most of all in the magnets Fe and FeSn, at 1.7 and 2.6 times the measured."}, "notes": ["BoltzTraP2 interpolated the bands from 242 irreducible k-points. The sums over the Fermi surface are at 300 K, without spin–orbit coupling. The plasma frequency is Drude's, unscreened. All electrons are taken to have one mean free path λ, which isn't calculated. Correlations that make electrons heavier are left out."], "structure": {"cell": {"a": 3.606, "c": 18.148}, "sites": [["Y", "1a", 0, 0, 0], ["Y", "2g", 0, 0, 0.2013], ["Y", "2g", 0, 0, 0.4029], ["Ag", "2h", 0.5, 0.5, 0.0996], ["Ag", "2h", 0.5, 0.5, 0.3022], ["Ga", "1d", 0.5, 0.5, 0.5]], "relaxed_in": "r²SCAN", "starting_structure": "a calculated one from the Alexandria database"}, "values": {"plasma_frequency_eV": 3.79, "rms_fermi_velocity_1e5_m_per_s": 4.69, "resistivity_times_mean_free_path_1e-16_ohm_m2": 17.1, "lowest_plasma_frequency_eV": 2.93, "highest_plasma_frequency_eV": 4.15, "resistivity_times_mean_free_path_along_best_axis_1e-16_ohm_m2": 14.6, "resistivity_times_mean_free_path_along_worst_axis_1e-16_ohm_m2": 25.8}, "ground_state": {"method": "r²SCAN", "program": "dft", "energy_above_hull_meV_per_atom": 17, "magnetic_order": "none"}, "notes_on_the_results": {"notes": ["The plasma frequency is 4.15 eV in the ab plane and 2.93 along c, with a root mean square of 3.79. On their own k-mesh, these sums have 0.59 states per eV and atom at the Fermi level.", "The resistivity times λ is 14.6 × 10⁻¹⁶ Ω m² in the ab plane and 25.8 along c, with a harmonic mean of 17.1."]}, "run_times": {"this_property": ["r²SCAN single point with band energies (10 atoms, 256 k-points, bands at 45 k-points): 24 s on 4 vCPUs (AMD EPYC).", "r²SCAN single point with band energies, 4 runs (10 atoms, 256 k-points): from 12 s (bands at 242 k-points) to 16 s (bands at 320 k-points) on 16 vCPUs (AMD EPYC), summing to 57 s.", "BoltzTraP2, band interpolation and Boltzmann transport, 3 runs (10 atoms, 8 bands): from 4 s (45 irreducible k-points) to 5 s (242 irreducible k-points) on 4 vCPUs (Intel Xeon), summing to 14 s.", "Together these used 18 vCPU-minutes."]}}